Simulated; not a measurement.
{"series": "Ions by the loss of OEt from M(OH)(OEt), in the gas", "what_changes": "the central atom, M", "about": "These values are gathered from the members' own records, and the series may have further members that aren't given here. A pair of members is compared in the methods that have both. The methods disagree on it if two put it in opposite orders, each by more than any stated margin, and it's otherwise too close to tell if one is within that margin. Signs are counted likewise. A percentage is null where the mean size is within the margin. Agreement between methods doesn't show that they're right.", "quantities": [{"quantity": "the threshold at 0 K of dissociative attachment, with the electron on what is lost, in eV", "methods_and_checks": ["A threshold is the least energy that an electron has to bring for the parts at rest, with no barrier or resonance calculated, and a negative one means that the step gives out energy. Single points in PySCF, in a triple-zeta basis with diffuse functions (quadruple zeta for CCSD(T)), on ωB97X-D3(BJ) structures, with a shared spin–orbit shift and, unless the value is vertical, zero-point energy. A member may never have been made. Each ion has the lowest form that any start reached. Other isomers weren't searched for, and may lie lower. Thresholds of attachment aren't checked against measurements."], "members": [{"member": "e⁻ + Mg(OH)(OEt) → Mg(OH) + OEt⁻", "ωB97M-V": 2.49, "PBE0-D3(BJ)": 2.28, "r²SCAN-D4": 2.24, "B2GP-PLYP-D3(BJ)": 2.43, "CCSD(T)": 2.5}, {"member": "e⁻ + Si(OH)(OEt) → Si(OH) + OEt⁻", "ωB97M-V": 3.26, "PBE0-D3(BJ)": 3.08, "r²SCAN-D4": 3.04, "B2GP-PLYP-D3(BJ)": 3.19, "CCSD(T)": 3.2}, {"member": "e⁻ + S(OH)(OEt) → S(OH) + OEt⁻", "ωB97M-V": 1.18, "PBE0-D3(BJ)": 1.12, "r²SCAN-D4": 1.03, "B2GP-PLYP-D3(BJ)": 1.08, "CCSD(T)": 1.12}, {"member": "e⁻ + Se(OH)(OEt) → Se(OH) + OEt⁻", "ωB97M-V": 0.81, "PBE0-D3(BJ)": 0.82, "r²SCAN-D4": 0.76, "B2GP-PLYP-D3(BJ)": 0.82, "CCSD(T)": 0.86}, {"member": "e⁻ + Te(OH)(OEt) → Te(OH) + OEt⁻", "ωB97M-V": 0.73, "PBE0-D3(BJ)": 0.74, "r²SCAN-D4": 0.68, "B2GP-PLYP-D3(BJ)": 0.77, "CCSD(T)": 0.8}], "agreement": {"margin": 0.05, "all methods": {"on_each_member's_sign": {"agree": 5, "disagree": 0}, "on_each_pair's_order": {"agree": 9, "disagree": 0, "too_close_to_tell": 1}}, "PBE0-D3(BJ) against ωB97M-V": {"on_each_member's_sign": {"agree": 5, "disagree": 0}, "on_each_pair's_order": {"agree": 10, "disagree": 0}, "mean_difference": -0.086, "mean_absolute_difference_as_percent_of_the_mean_size": 5.5, "mean_absolute_difference_in_changes_between_members_as_percent_of_their_mean_size": 9.3}, "r²SCAN-D4 against ωB97M-V": {"on_each_member's_sign": {"agree": 5, "disagree": 0}, "on_each_pair's_order": {"agree": 10, "disagree": 0}, "mean_difference": -0.144, "mean_absolute_difference_as_percent_of_the_mean_size": 8.5, "mean_absolute_difference_in_changes_between_members_as_percent_of_their_mean_size": 8.5}, "B2GP-PLYP-D3(BJ) against ωB97M-V": {"on_each_member's_sign": {"agree": 5, "disagree": 0}, "on_each_pair's_order": {"agree": 9, "disagree": 0, "too_close_to_tell": 1}, "mean_difference": -0.036, "mean_absolute_difference_as_percent_of_the_mean_size": 3.3, "mean_absolute_difference_in_changes_between_members_as_percent_of_their_mean_size": 5.3}, "CCSD(T) against ωB97M-V": {"on_each_member's_sign": {"agree": 5, "disagree": 0}, "on_each_pair's_order": {"agree": 10, "disagree": 0}, "mean_difference": 0.002, "mean_absolute_difference_as_percent_of_the_mean_size": 3.0, "mean_absolute_difference_in_changes_between_members_as_percent_of_their_mean_size": 5.5}}}, {"quantity": "the threshold at 0 K of dissociative ionisation, in eV", "methods_and_checks": ["A threshold is the least energy that an electron has to bring for the parts at rest, with no barrier or resonance calculated, and a negative one means that the step gives out energy. Single points in PySCF, in a triple-zeta basis with diffuse functions (quadruple zeta for CCSD(T)), on ωB97X-D3(BJ) structures, with a shared spin–orbit shift and, unless the value is vertical, zero-point energy. A member may never have been made. Each ion has the lowest form that any start reached. Other isomers weren't searched for, and may lie lower. The check that follows covers only the members that are marked as within it. On 16 measured thresholds of dissociative ionisation (of halomethanes, three hydrides and three carbonyls), ωB97M-V is off by a mean of 0.25 eV (2.1%), which passes the limit of 3% that was set beforehand, as do its trends."], "members": [{"member": "e⁻ + Mg(OH)(OEt) → Mg(OH)⁺ + OEt + 2 e⁻", "note": "OEt keeps 1 imaginary mode, of up to 64i cm⁻¹, which pushing the atoms that way didn't remove.", "ωB97M-V": 11.36, "PBE0-D3(BJ)": 11.28, "r²SCAN-D4": 11.22, "B2GP-PLYP-D3(BJ)": 11.5, "CCSD(T)": 11.54}, {"member": "e⁻ + Si(OH)(OEt) → Si(OH)⁺ + OEt + 2 e⁻", "note": "OEt keeps 1 imaginary mode, of up to 64i cm⁻¹, which pushing the atoms that way didn't remove.", "ωB97M-V": 11.23, "PBE0-D3(BJ)": 11.31, "r²SCAN-D4": 11.35, "B2GP-PLYP-D3(BJ)": 11.39, "CCSD(T)": 11.49}, {"member": "e⁻ + S(OH)(OEt) → S(OH)⁺ + OEt + 2 e⁻", "note": "OEt keeps 1 imaginary mode, of up to 64i cm⁻¹, which pushing the atoms that way didn't remove.", "ωB97M-V": 12.15, "PBE0-D3(BJ)": 11.95, "r²SCAN-D4": 11.84, "B2GP-PLYP-D3(BJ)": 12.04, "CCSD(T)": 12.22}, {"member": "e⁻ + Se(OH)(OEt) → Se(OH)⁺ + OEt + 2 e⁻", "note": "OEt keeps 1 imaginary mode, of up to 64i cm⁻¹, which pushing the atoms that way didn't remove.", "ωB97M-V": 11.48, "PBE0-D3(BJ)": 11.38, "r²SCAN-D4": 11.33, "B2GP-PLYP-D3(BJ)": 11.5, "CCSD(T)": 11.66}, {"member": "e⁻ + Te(OH)(OEt) → Te(OH)⁺ + OEt + 2 e⁻", "note": "OEt keeps 1 imaginary mode, of up to 64i cm⁻¹, which pushing the atoms that way didn't remove.", "ωB97M-V": 10.89, "PBE0-D3(BJ)": 10.78, "r²SCAN-D4": 10.71, "B2GP-PLYP-D3(BJ)": 10.91, "CCSD(T)": 11.03}], "agreement": {"margin": 0.05, "all methods": {"on_each_member's_sign": {"agree": 5, "disagree": 0}, "on_each_pair's_order": {"agree": 7, "disagree": 1, "too_close_to_tell": 2}}, "PBE0-D3(BJ) against ωB97M-V": {"on_each_member's_sign": {"agree": 5, "disagree": 0}, "on_each_pair's_order": {"agree": 9, "disagree": 0, "too_close_to_tell": 1}, "mean_difference": -0.082, "mean_absolute_difference_as_percent_of_the_mean_size": 1.0, "mean_absolute_difference_in_changes_between_members_as_percent_of_their_mean_size": 21.3}, "r²SCAN-D4 against ωB97M-V": {"on_each_member's_sign": {"agree": 5, "disagree": 0}, "on_each_pair's_order": {"agree": 8, "disagree": 1, "too_close_to_tell": 1}, "mean_difference": -0.132, "mean_absolute_difference_as_percent_of_the_mean_size": 1.6, "mean_absolute_difference_in_changes_between_members_as_percent_of_their_mean_size": 32.5}, "B2GP-PLYP-D3(BJ) against ωB97M-V": {"on_each_member's_sign": {"agree": 5, "disagree": 0}, "on_each_pair's_order": {"agree": 9, "disagree": 0, "too_close_to_tell": 1}, "mean_difference": 0.046, "mean_absolute_difference_as_percent_of_the_mean_size": 0.8, "mean_absolute_difference_in_changes_between_members_as_percent_of_their_mean_size": 23.8}, "CCSD(T) against ωB97M-V": {"on_each_member's_sign": {"agree": 5, "disagree": 0}, "on_each_pair's_order": {"agree": 9, "disagree": 0, "too_close_to_tell": 1}, "mean_difference": 0.166, "mean_absolute_difference_as_percent_of_the_mean_size": 1.5, "mean_absolute_difference_in_changes_between_members_as_percent_of_their_mean_size": 15.2}}}, {"quantity": "the threshold at 0 K of dissociative attachment, with the electron on what remains, in eV", "methods_and_checks": ["A threshold is the least energy that an electron has to bring for the parts at rest, with no barrier or resonance calculated, and a negative one means that the step gives out energy. Single points in PySCF, in a triple-zeta basis with diffuse functions (quadruple zeta for CCSD(T)), on ωB97X-D3(BJ) structures, with a shared spin–orbit shift and, unless the value is vertical, zero-point energy. A member may never have been made. Each ion has the lowest form that any start reached. Other isomers weren't searched for, and may lie lower. Thresholds of attachment aren't checked against measurements."], "members": [{"member": "e⁻ + Mg(OH)(OEt) → Mg(OH)⁻ + OEt", "note": "OEt keeps 1 imaginary mode, of up to 64i cm⁻¹, which pushing the atoms that way didn't remove.", "ωB97M-V": 2.84, "PBE0-D3(BJ)": 2.63, "r²SCAN-D4": 2.74, "B2GP-PLYP-D3(BJ)": 2.99, "CCSD(T)": 3.0}, {"member": "e⁻ + Si(OH)(OEt) → Si(OH)⁻ + OEt", "note": "OEt keeps 1 imaginary mode, of up to 64i cm⁻¹, which pushing the atoms that way didn't remove.", "ωB97M-V": 4.49, "PBE0-D3(BJ)": 4.03, "r²SCAN-D4": 3.96, "B2GP-PLYP-D3(BJ)": 4.46, "CCSD(T)": 4.44}, {"member": "e⁻ + S(OH)(OEt) → S(OH)⁻ + OEt", "note": "OEt keeps 1 imaginary mode, of up to 64i cm⁻¹, which pushing the atoms that way didn't remove.", "ωB97M-V": 1.15, "PBE0-D3(BJ)": 1.11, "r²SCAN-D4": 1.06, "B2GP-PLYP-D3(BJ)": 1.17, "CCSD(T)": 1.17}, {"member": "e⁻ + Se(OH)(OEt) → Se(OH)⁻ + OEt", "note": "OEt keeps 1 imaginary mode, of up to 64i cm⁻¹, which pushing the atoms that way didn't remove.", "ωB97M-V": 0.64, "PBE0-D3(BJ)": 0.61, "r²SCAN-D4": 0.58, "B2GP-PLYP-D3(BJ)": 0.73, "CCSD(T)": 0.74}, {"member": "e⁻ + Te(OH)(OEt) → Te(OH)⁻ + OEt", "note": "OEt keeps 1 imaginary mode, of up to 64i cm⁻¹, which pushing the atoms that way didn't remove.", "ωB97M-V": 0.51, "PBE0-D3(BJ)": 0.45, "r²SCAN-D4": 0.44, "B2GP-PLYP-D3(BJ)": 0.64, "CCSD(T)": 0.65}], "agreement": {"margin": 0.05, "all methods": {"on_each_member's_sign": {"agree": 5, "disagree": 0}, "on_each_pair's_order": {"agree": 10, "disagree": 0}}, "PBE0-D3(BJ) against ωB97M-V": {"on_each_member's_sign": {"agree": 5, "disagree": 0}, "on_each_pair's_order": {"agree": 10, "disagree": 0}, "mean_difference": -0.16, "mean_absolute_difference_as_percent_of_the_mean_size": 8.3, "mean_absolute_difference_in_changes_between_members_as_percent_of_their_mean_size": 10.1}, "r²SCAN-D4 against ωB97M-V": {"on_each_member's_sign": {"agree": 5, "disagree": 0}, "on_each_pair's_order": {"agree": 10, "disagree": 0}, "mean_difference": -0.17, "mean_absolute_difference_as_percent_of_the_mean_size": 8.8, "mean_absolute_difference_in_changes_between_members_as_percent_of_their_mean_size": 9.5}, "B2GP-PLYP-D3(BJ) against ωB97M-V": {"on_each_member's_sign": {"agree": 5, "disagree": 0}, "on_each_pair's_order": {"agree": 10, "disagree": 0}, "mean_difference": 0.072, "mean_absolute_difference_as_percent_of_the_mean_size": 4.4, "mean_absolute_difference_in_changes_between_members_as_percent_of_their_mean_size": 4.6}, "CCSD(T) against ωB97M-V": {"on_each_member's_sign": {"agree": 5, "disagree": 0}, "on_each_pair's_order": {"agree": 10, "disagree": 0}, "mean_difference": 0.074, "mean_absolute_difference_as_percent_of_the_mean_size": 4.9, "mean_absolute_difference_in_changes_between_members_as_percent_of_their_mean_size": 5.3}}}]}